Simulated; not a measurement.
{"formula": "Sr3AsBrCl2", "space_group": "P4/mmm", "property": "band gap under pressure", "method": {"name": "r²SCAN+rVV10, from cells of slightly less and more volume with the shape and atoms relaxed, at 0 K", "program": "dft", "known_error": "In our tests of r²SCAN on nine mostly stiff crystals without moments, the gap's dE/d ln V was on average 1.0 eV from the measured one and its dE/dP 7 meV per GPa, though a soft crystal's error per GPa can be many times that."}, "notes": ["The remaining notes are on the crystal's structure and ground state.", "The gap in r²SCAN+rVV10 is typically 20 to 30% too narrow, by our tests."], "values": {"gap_slope_with_pressure_meV_per_GPa": -72.3, "gap_slope_with_log_volume_eV": 2.57, "least_direct_gap_slope_with_log_volume_eV": 2.57, "hydrostatic_bulk_modulus_GPa": 35.6}, "structure": {"cell": {"a": 6.149, "c": 6.033}, "sites": [["Sr", "1a", 0, 0, 0], ["Sr", "2e", 0, 0.5, 0.5], ["As", "1b", 0, 0, 0.5], ["Br", "1d", 0.5, 0.5, 0.5], ["Cl", "2f", 0, 0.5, 0]], "relaxed_in": "r²SCAN+rVV10", "starting_structure": "a calculated one from the Open Quantum Materials Database"}, "ground_state": {"method": "r²SCAN+rVV10", "program": "dft", "energy_above_hull_meV_per_atom": 22, "band_gap_eV": 1.78, "magnetic_order": "none"}, "notes_on_the_results": {"notes": ["With 2% less and more volume (steps of 0.02 in ln V), and the shape and atoms relaxed, the pressure changes by +0.74 and −0.68 GPa, which is a bulk modulus of 35.6 GPa. Each 1% of volume changes a by 0.34% and c by 0.32%.", "The r²SCAN+rVV10 gap changes by −52 meV when squeezed and by +51 meV when stretched, so dE/d ln V is 2.57 eV and dE/dP is −72.3 meV per GPa.", "The gap stays direct, so the least direct gap has nearly the same slope."]}, "run_times": {"this_property": ["r²SCAN+rVV10 relaxation in a fixed cell, 5 runs (7 atoms, 180 k-points, 1 step): 6 s each on 16 vCPUs (Intel Xeon), summing to 30 s.", "r²SCAN+rVV10 single point with band energies, 3 runs (7 atoms, bands at 52 k-points): from 14 s (48 k-points) to 15 s (36 k-points) on 4 vCPUs (Intel Xeon), summing to 43 s.", "Together these used 11 vCPU-minutes."]}}